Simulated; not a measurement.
{"formula": "Ba6Ru3O14", "space_group": "P3", "property": "surface energy and work function", "of": {"face": "(0 0 0 1)", "terminations": ["O, with 3 Ba at 1.28 Å beneath it as cut", "3 O, with Ru at 0.74 Å beneath it as cut"]}, "method": {"name": "r²SCAN on a slab", "program": "dft", "known_error": "In our r²SCAN tests on four faces of Fe and Ni, work functions were 0.25 to 1.0 eV too low, and Fe's mean surface energy matched measurement; other magnets' are untested."}, "notes": ["The slab was started in the crystal's magnetic order, and no other was tried at the face.", "The surface stress is rough: in our test on one face of a metal, it went from 0.8 to 1.9 N/m with the mesh and the thickness.", "The moments are sizes, for each element's outermost atoms, however deep those lie. Each is within a sphere whose radius is about 0.4 of its atom's shortest bond, so a change in that bond at the face changes the value by that alone.", "The cut breaks 19.0 Ba–O (2.79 to 3.19 Å) bonds per nm², for the two new faces together.", "The slab's two sides differ, so its energy and stress are their means, and any pair of numbers is in the order of the terminations.", "The slab is bare and stoichiometric. A learned potential (PET-OMat) chose its cut and starting positions, from which r²SCAN relaxed it, with its middle held. A reconstruction may have been missed, and no other thickness was tried.", "The remaining notes are on the crystal's structure and ground state.", "Without a U, r²SCAN can turn an insulating oxide or halide with moments into a metal.", "r²SCAN can give a metal moments that are too large, or that the real one lacks, and can choose the wrong order."], "caution": "The crystal's structure or ground state is in some doubt; see the notes after the results.", "structure": {"cell": {"a": 9.549, "c": 5.228}, "sites": [["Ba", "3d", 0.0096, 0.4399, 0], ["Ba", "3d", 0.3122, 0.2261, 0.465], ["Ru", "1a", 0, 0, 0.0238], ["Ru", "1b", "1/3", "2/3", 0.5598], ["Ru", "1c", "2/3", "1/3", 0.7047], ["O", "1a", 0, 0, 0.6836], ["O", "1b", "1/3", "2/3", 0.2195], ["O", "3d", 0.0549, 0.1949, 0.1644], ["O", "3d", 0.1997, 0.7297, 0.6879], ["O", "3d", 0.4681, 0.2713, 0.9133], ["O", "3d", 0.5276, 0.1348, 0.5017]], "relaxed_in": "r²SCAN", "starting_structure": "a calculated one from the Alexandria database", "slab": {"atoms": 92, "thickness_A": 10.5, "surface_cell": {"a": 9.52, "b": 16.58, "gamma": 90.0}}}, "values": {"mean_surface_energy_J_per_m2": 0.44, "work_function_eV": [2.49, 3.27], "mean_tensile_surface_stress_averaged_over_directions_N_per_m": 0.1, "outer_atoms_move_out_from_slab_middle_A": [{"O": 0.06}, {"O": {"least": -0.14, "greatest": -0.01}}], "moment_within_spheres_of_topmost_atoms_μB": [{"Ru": 0.61}, {"Ru": 0.8}], "their_moment_within_spheres_in_the_crystal_μB": [{"Ru": 0.68}, {"Ru": 0.53}]}, "ground_state": {"method": "r²SCAN", "program": "dft", "energy_above_hull_meV_per_atom": 99, "magnetic_order": "ferrimagnetic", "kind_of_order_is_decided_in_this_method": false}, "notes_on_the_results": {"notes": ["Another cut of this face gives 0.47 J/m², as the mean of its two sides.", "The remaining notes are on the crystal's structure and ground state.", "A distortion to a lower symmetry strains the crystal by up to 0.6% and shifts atoms by up to 0.08 Å, which is averaged out in the structure that is given.", "The ground state's Fermi level lies about 0.1 eV above a gap of about 0.5 eV, with 1 electron between them for every 23 atoms, and about 0.5 eV below a gap of about 0.3 eV, with 3 holes between them for every 23 atoms.", "The ground state leaves out spin–orbit coupling, which is strong on Ru, and can change or remove the moments, and with them the order and any gap."]}, "run_times": {"this_property": ["The learned potential PET-OMat, first guess at the structure, which DFT may not use (46 atoms): 19 s on 4 vCPUs (AMD EPYC).", "The learned potential PET-OMat, screening and relaxations of candidate slabs, 4 runs: from 2.5 min (at most 96 atoms, 1 face) to 5.4 min (at most 167 atoms, 3 faces) on 16 vCPUs, summing to 15 min.", "r²SCAN relaxation in a fixed cell, 4 runs (92 atoms, spin-polarised, cell with vacuum): from 10 min (16 k-points, 6 steps) to 16 min (12 k-points, 9 steps) on 16 vCPUs (AMD EPYC), summing to 53 min.", "r²SCAN single point, 7 runs (spin-polarised): from 6.8 min (46 atoms, 240 k-points) to 15 min (92 atoms, 30 k-points, cell with vacuum) on 16 vCPUs, summing to 78 min.", "Together these used 39 vCPU-hours.", "These runs were for 4 cuts of its faces together."]}}